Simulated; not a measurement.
{"formula": "Hf3Pd4P4", "space_group": "Pm", "property": "band gap", "method": {"name": "HSE06, without phonons or spin–orbit coupling, but for the values that name the coupling", "program": "dft", "known_error": "In our tests HSE06 closed several narrow gaps, of up to 0.3 eV, and an optical one of 0.75 eV. A zero can also be false where the real crystal has a lower symmetry."}, "structure": {"cell": {"a": 6.479, "b": 3.777, "c": 7.454, "beta": 90.57}, "sites": [["Hf", "1a", 0, 0, 0], ["Hf", "1a", 0.4969, 0, 0.1454], ["Hf", "1b", 0.5706, 0.5, 0.5149], ["Pd", "1a", 0.3893, 0, 0.766], ["Pd", "1a", 0.8895, 0, 0.3927], ["Pd", "1b", 0.1832, 0.5, 0.2729], ["Pd", "1b", 0.6768, 0.5, 0.8882], ["P", "1a", 0.2929, 0, 0.4533], ["P", "1a", 0.8014, 0, 0.7022], ["P", "1b", 0.2755, 0.5, 0.9545], ["P", "1b", 0.7854, 0.5, 0.202]], "relaxed_in": "r²SCAN", "starting_structure": "a calculated one from the Open Quantum Materials Database"}, "values": {"band_gap_eV": 0.0, "band_gap_with_spin_orbit_eV": 0.0}, "ground_state": {"method": "r²SCAN", "program": "dft", "energy_above_hull_meV_per_atom": 10, "band_gap_eV": 0.0, "band_gap_with_spin_orbit_eV": 0.0, "magnetic_order": "none"}, "notes_on_the_results": {"notes": ["The valence and conduction bands overlap, by at least 0.39 eV.", "When HSE06 is made self-consistent with spin–orbit coupling, any gap is still under 0.05 eV."]}, "run_times": {"this_property": ["HSE06 single point with band energies (11 atoms, 105 k-points, bands at 15 k-points): 5.4 min on 16 vCPUs (AMD EPYC).", "HSE06+SOC single point with band energies (11 atoms, 105 k-points, bands at 3 k-points): 4.2 min on 32 vCPUs (AMD EPYC).", "Together these used 3.7 vCPU-hours."]}}